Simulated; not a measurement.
{"title": "A matched pair for the selective deposition of Mo: MoCl₅, with SiMe₃(NMe₂) as the inhibitor, on WC(0001) and on SiO₂", "precursor": "MoCl₅ [molybdenum pentachloride]", "inhibitor": "SiMe₃(NMe₂) [(dimethylamino)trimethylsilane]", "co-reactant": "H₂ [hydrogen]", "series": ["Selective deposition: MoCl₅ [molybdenum pentachloride], after SiMe₃(NMe₂) [(dimethylamino)trimethylsilane], on two surfaces. The first is each member in turn, and the second is amorphous SiO₂ with 4.1 OH per nm²"], "method": "Plane-wave PAW DFT, on periodic slabs. Learned potentials quenched any glass and proposed the poses and paths, and r²SCAN+rVV10 refined the lowest, so it gives the structures, bond lengths and charges. The other functionals' energies are single points on those structures, with hybrids only where the slab has a gap. A lower pose or path may exist, and only a few sorts of first reaction were searched. On a layer those were up to three sorts at what is left of the surface, and one attack on the inhibitor.", "known_errors": "Such calculations failed our test of whether they predict a measured selectivity. A kinetic rule, which we fixed beforehand, turned their energies into a call of growth on one surface, on the other, or with no selectivity. It was right for 22 of 50 published cases (44%), where always saying “no selectivity” is right for 25. Of the 25 selective cases it got 6 and had 3 backwards, and it called 9 of the other 25 selective. Where all the functionals agreed it was right for 19 of 38. On 24 further cases it got 11, as does that same guess. This tests the slabs, the energies and that rule together, and says nothing of any one energy's accuracy. The simpler comparisons of rates that are given here weren't tested themselves, and neither they nor the methods' agreement should be read as a forecast of whether or where a film grows. Each surface is one small, ideal patch, which is taken to stay as it is. A rate is that of the most reactive site that was found, however scarce, so a face with few such sites can seem as reactive as one with many. Steps, grain boundaries, dirt, later reactions, the precursor's decomposition in the gas and the growth of nuclei are left out, so a ratio of first steps' rates isn't a film's selectivity. This method's transition states missed our check against measurements: r²SCAN+rVV10 put 18 of 19, mostly of small molecules on silicon and metals, lower against the gas than experiments do, and was off by 0.38 eV on average (76% of their mean size, or 3.7 decades in a rate at 250 °C), and rev-vdW-DF2 by 0.30 eV (59%). A second check judged r²SCAN+rVV10's mean errors by pass marks that we fixed beforehand. Its measurements are mostly of small molecules, and its desorptions mostly of weakly bound ones, near 200 K. The 55 free-energy barriers to desorption from metals were 22% off, mostly too high, which passes, but is no better than guessing one value for all (rev-vdW-DF2 was 30% off, mostly too low, and misses). Without Au and Ag r²SCAN+rVV10's error is 32%, which would miss. The 31 on bare oxides and graphite were 18% off, which passes (rev-vdW-DF2 was 29% off, and misses). The 20 prefactors of desorption were 1.5 decades off, mostly too high, which only just passes, but is no better than guessing one value for all. The 16 free-energy barriers to a first reaction on metals were 26% off, mostly too low, which misses (rev-vdW-DF2 was 26% off, mostly too low, and misses). The 14 free-energy barriers to a layer's decomposition on metals were 51% off, mostly too high, which misses, and is no better than guessing one value for all (rev-vdW-DF2 was 50% off, and misses). The worst was four times too high, in a perfect layer that left its fragments no free site, and 3 more layers gave no value. The 10 chances that a precursor reacts at a collision were 4.2 decades off, too high in 8, which misses, and is no better than guessing one value for all (rev-vdW-DF2 was 4.0 decades off, too high in 8, and misses). About half of those references are our estimates from the dose that saturates a face, whereas the calculation is for its best site. The 12 chances that H₂ or CH₄ reacts at a collision with a metal were 1.6 decades off, too high in 12, which passes (rev-vdW-DF2 was 1.0 decades off, too high in 10, and passes). The 43 full layers' densities were 27% off, which misses. On metals the outcome was right for 42 of 43 molecules that react on heating, and 18 of 27 that leave whole, which misses. Another 5 of its slowest cases hadn't ended. No rate was checked for a precursor of Mo, Ru or Hf, on a native oxide, or for any precursor on a layer. The SiO₂ slab isn't in its lowest form. The values here count from the slab as it was prepared, unless they say otherwise.", "definitions": "Energies are electronic ones, in eV, with no zero-point term. A binding energy, a top and a reaction energy count from the surface and the molecule apart, and are negative where they lie lower. A reaction's top is its highest saddle, or what stands in for one, and its products may lie higher still. Its barrier is that top above the whole molecule's bound state, as it's given. No barrier was searched between that state and the gas or a path's start, so the desorption barrier is taken as the binding's size. A reaction's values are those of the site where its path was followed, and its product may lie lower at another. A table of the fastest reaction's rates takes each method's own fastest at each temperature. But on a layer each reaction's way in from the gas was followed too, and gives the top where it's the harder step. A layer's loss counts from the intact layer, with any co-reactant apart. It's that of one of the better-held molecules, so a weaker one may go sooner, and the last ones later. A method that has no value for it is given r²SCAN+rVV10's in the fates. Those and the uptakes are a freshly dosed layer's, before any co-reactant. A star marks what is bound to the surface, and ·H a molecule or ligand that has taken up a hydrogen.", "rates": {"about": "Rates are by transition-state theory, from each named method's energies on r²SCAN+rVV10's structures, with a value for each temperature. The spread is the range of the methods' logarithms. rev-vdW-DF2 and optB88-vdW are close kin, so their agreement shows little. Gases are ideal, with their translation, rigid rotation, symmetry number and spin. Calculated vibrations are r²SCAN+rVV10's harmonic ones, of the whole molecule and of the surface's light atoms that it engages. A small imaginary one counts as real, and any under 50 cm⁻¹ is raised to that. Vibrations from the clean face are r²SCAN+rVV10's harmonic ones for the same sort of state without the inhibitor, so they leave out any entropy that crowding takes. Estimated vibrations come from a rule of ours, which turns a gas's rigid motions into soft vibrations and is fitted to calculated ones, so their prefactors are only typical ones. On 919 calculated states, most of them outside that fit, it misses the free energy's thermal part by 12% on average (about 13-fold in a rate at 280 °C), and by far more with bulky ligands, so it's shifted to match a like calculated state where there is one. Every site is taken to cover 0.2 nm², to match the calculated one, to ignore its neighbours and to trap each molecule that strikes it while it's empty. Desorption follows from that by detailed balance. “At once” marks a constant over kT/h, about 10¹³ s⁻¹, where this theory fails and no spread is given. A reaction's rate is how fast an unreacted site is converted for good, if that were its only reaction. A product can fall back until its by-product leaves, or until a further step uses it up, which is assumed to take a second. Only the time that a site spends unreacted is counted, so a rate can exceed that step's. A reaction with no barrier, whose product lies below the bound molecule, is taken straight from the gas, with no wait as that molecule, so its rate is an upper limit. A layer's group that leaves as a molecule counts as lost only once it's in the gas. An H atom that splits off an arriving molecule on a metal is assumed not to return. The rate includes the wait for a molecule, so it can't exceed the collisions, and methods that all reach that limit may still differ on the barrier. Tunnelling, other conformers and a weakly bound molecule's free gliding are left out, so the spread isn't the whole error. These are single steps on an ideal face, and not rates of growth.", "celsius": [250, 400, 550], "pressures_Pa": {"precursor": 10, "inhibitor": 100, "co-reactant": 100}}, "surfaces": {"WC(0001)": {"is": "bare WC(0001), ending in W", "work_function_eV": {"r²SCAN+rVV10": 5.17}}, "SiO₂": {"is": "amorphous SiO₂ with 4.1 OH per nm²", "note": "This is one patch of 1.5 nm² of one glass, whose sites differ from each other and from other patches'. It has strained small rings, and hollows about 5 Å deep.", "slab's_band_edges_from_the_vacuum_eV": {"r²SCAN+rVV10": {"highest_filled": -8.15, "lowest_empty": -1.93}, "HSE06-D3(BJ)": {"highest_filled": -9.09, "lowest_empty": -1.75}}}}, "precursor_on_the_clean_surfaces": {"WC(0001)": {"cell": "0.88 nm², 84 atoms before the gas, 3×3 k-points and 510 eV", "doubts": ["Some of these results are doubtful; see the notes after them."], "whole_molecule": {"held_by": "8 bonds between its Cl and the face's W", "shortest_distances_Å": {"its Cl to the face's W": 2.47}, "its_most_stretched_bond": "Mo–Cl, by 27%", "bader_charge_of_the_bound_molecule_e": -1.83, "binding_energy_eV": {"r²SCAN+rVV10": -6.48, "rev-vdW-DF2": -5.95, "optB88-vdW": -5.84, "spread": "0.64 eV (10%)"}, "vibrations": "calculated", "desorption": {"log10_prefactor_per_second_at_400_C": 18.5, "log10_rate_constant_per_second": {"r²SCAN+rVV10": [-42.5, -28.9, -20.3], "rev-vdW-DF2": [-37.5, -25.0, -17.1], "optB88-vdW": [-36.4, -24.2, -16.4], "spread": [6.1, 4.7, 3.9]}}}, "fastest_reaction_by_r²SCAN+rVV10_at_400_C": {"equation": "MoCl₅ → MoCl₄* + Cl*", "doubts": ["Some of these results are doubtful; see the notes after them."], "sort": "scission of its Mo–Cl bond", "bader_charge_of_the_gas's_atoms_at_its_end_e": -2.1, "reaction_energy_eV": {"r²SCAN+rVV10": -6.71, "rev-vdW-DF2": -6.45, "optB88-vdW": -6.32, "spread": "0.39 eV (6%)"}, "vibrations": "calculated", "notes_on_the_results": {"doubts": ["No barrier was found on the path to its product, so its rate is an upper limit.", "Its reaction energy is that of a lower form of the product, to which no way was calculated."]}}, "log10_rate_of_the_fastest_reaction_per_site_per_second": {"r²SCAN+rVV10": [4.1, 4.1, 4.0], "rev-vdW-DF2": [4.1, 4.1, 4.0], "optB88-vdW": [4.1, 4.1, 4.0], "spread": [0.0, 0.0, 0.0]}, "notes_on_the_results": {"doubts": ["The bound molecule has a bond far longer than in the gas (Mo–Cl, by 27%), so it's only loosely called whole.", "The search for poses also met a reacted state (MoCl₅ → MoCl₃* + Cl* + Cl*) at about -7.3 eV in r²SCAN+rVV10, below the bound molecule and every product on the surface that is given. No path to it is given, so the molecule may be held more firmly than these values and rates suggest."]}}, "SiO₂": {"cell": "1.45 nm², 101 atoms before the gas, 1×1 k-points and 540 eV", "whole_molecule": {"held_by": "1 bond between its Mo and the face's O and 1 hydrogen bond between its Cl and the face's H", "shortest_distances_Å": {"its Mo to the face's O": 2.28, "its Cl to the face's H": 2.11}, "bader_charge_of_the_bound_molecule_e": -0.04, "binding_energy_eV": {"r²SCAN+rVV10": -1.08, "rev-vdW-DF2": -0.9, "optB88-vdW": -1.18, "HSE06-D3(BJ)": -1.15, "spread": "0.28 eV (26%)"}, "vibrations": "calculated", "desorption": {"log10_prefactor_per_second_at_400_C": 17.6, "log10_rate_constant_per_second": {"r²SCAN+rVV10": [8.3, 10.4, 11.7], "rev-vdW-DF2": [10.0, 11.7, 12.8], "optB88-vdW": [7.4, 9.7, 11.1], "HSE06-D3(BJ)": [7.6, 9.9, 11.3], "spread": [2.6, 2.0, 1.7]}}}, "fastest_reaction_by_r²SCAN+rVV10_at_400_C": {"equation": "O–H* + MoCl₅ → O–MoCl₄* + HCl", "doubts": ["Some of these results are doubtful; see the notes after them."], "sort": "exchange of its Cl with the face's O–H", "lengths_at_its_top_Å": {"O–H, parting": 1.83, "H–Cl, forming": 1.31, "Mo–O, forming": 1.96}, "barrier_eV": {"r²SCAN+rVV10": 0.66, "rev-vdW-DF2": 0.6, "optB88-vdW": 0.56, "HSE06-D3(BJ)": 0.64, "spread": "0.10 eV (15%)"}, "top_eV": {"r²SCAN+rVV10": -0.41, "rev-vdW-DF2": -0.31, "optB88-vdW": -0.62, "HSE06-D3(BJ)": -0.51, "spread": "0.31 eV (76%)"}, "reaction_energy_with_the_by_product_in_the_gas_eV": {"r²SCAN+rVV10": -0.2, "rev-vdW-DF2": -0.15, "optB88-vdW": -0.4, "HSE06-D3(BJ)": -0.35, "spread": "0.25 eV (125%)"}, "the_same_with_the_product_settled_to_a_lower_form_which_the_rates_do_not_use_eV": {"r²SCAN+rVV10": -0.67, "rev-vdW-DF2": -0.5, "optB88-vdW": -0.65, "HSE06-D3(BJ)": -0.72, "spread": "0.22 eV (33%)"}, "desorption_barrier_of_the_by_product_eV": {"r²SCAN+rVV10": 0.34, "rev-vdW-DF2": 0.31, "optB88-vdW": 0.4, "HSE06-D3(BJ)": 0.37, "spread": "0.09 eV (26%)"}, "vibrations": "calculated", "log10_prefactor_per_second_at_400_C": 13.3, "notes_on_the_results": {"doubts": ["Another proposed path, which might be lower, came to nothing in DFT."]}}, "log10_rate_of_the_fastest_reaction_per_site_per_second": {"r²SCAN+rVV10": [3.1, 2.3, 1.8], "rev-vdW-DF2": [2.2, 1.6, 1.2], "optB88-vdW": [4.1, 3.7, 3.1], "HSE06-D3(BJ)": [3.8, 3.0, 2.4], "spread": [1.9, 2.1, 1.9]}, "other_reactions": [{"equation": "MoCl₅ → MoCl₄* + Cl*", "no_result": "DFT followed it, but its top, its product or its rate was unsound, so its values are left out. As calculated it wasn't clearly faster than those that are given, though it might be."}]}}, "inhibitor_on_the_clean_surfaces": {"WC(0001)": {"cell": "0.88 nm², 84 atoms before the gas, 3×3 k-points and 510 eV", "doubts": ["Some of these results are doubtful; see the notes after them."], "whole_molecule": {"held_by": "1 bond between its N and the face's W", "shortest_distances_Å": {"its N to the face's W": 2.45}, "its_most_stretched_bond": "Si–N, by 5%", "bader_charge_of_the_bound_molecule_e": -0.11, "binding_energy_eV": {"r²SCAN+rVV10": -1.31, "rev-vdW-DF2": -1.14, "optB88-vdW": -1.19, "spread": "0.17 eV (13%)"}, "vibrations": "calculated", "desorption": {"log10_prefactor_per_second_at_400_C": 18.9, "log10_rate_constant_per_second": {"r²SCAN+rVV10": [7.1, 9.8, 11.4], "rev-vdW-DF2": [8.7, 11.0, 12.4], "optB88-vdW": [8.2, 10.6, 12.1], "spread": [1.6, 1.2, 1.0]}}}, "fastest_reaction_by_r²SCAN+rVV10_at_400_C": {"equation": "SiMe₃(NMe₂) → C₅H₁₄NSi* + H*, by C–H scission", "doubts": ["Some of these results are doubtful; see the notes after them."], "sort": "scission of one of its C–H bonds", "lengths_at_its_top_Å": {"C–H, parting": 1.44}, "bader_charge_of_the_gas's_atoms_at_its_end_e": -1.25, "barrier_eV": {"r²SCAN+rVV10": 0.32, "rev-vdW-DF2": 0.3, "optB88-vdW": 0.4, "spread": "0.10 eV (31%)"}, "top_eV": {"r²SCAN+rVV10": -0.98, "rev-vdW-DF2": -0.84, "optB88-vdW": -0.79, "spread": "0.19 eV (19%)"}, "reaction_energy_eV": {"r²SCAN+rVV10": -3.1, "rev-vdW-DF2": -2.74, "optB88-vdW": -2.63, "spread": "0.47 eV (15%)"}, "vibrations": "calculated", "log10_prefactor_per_second_at_400_C": 11.9, "notes_on_the_results": {"doubts": ["Its reaction energy is that of a lower form of the product, to which no way was calculated."]}}, "log10_rate_of_the_fastest_reaction_per_site_per_second": {"r²SCAN+rVV10": [5.3, 5.2, 4.4], "rev-vdW-DF2": [5.3, 4.6, 3.6], "optB88-vdW": [5.3, 4.3, 3.2], "spread": [0.0, 0.9, 1.2]}, "other_reactions": [{"equation": "SiMe₃(NMe₂) → SiMe₃* + NMe₂*", "doubts": ["Some of these results are doubtful; see the notes after them."], "r²SCAN+rVV10": {"top_eV": -0.72, "reaction_energy_eV": -2.48}, "notes_on_the_results": {"doubts": ["Its saddle is DFT's version of a proposed path's top, and wasn't joined to the reactants and the product, so a higher one may lie on the way.", "On its path the molecule comes near its periodic image, so the values include that contact.", "Its reaction energy is that of a lower form of the product, to which no way was calculated."]}}, {"equation": "SiMe₃(NMe₂) → SiC₄H₁₂N* + CH₃*", "doubts": ["Some of these results are doubtful; see the notes after them."], "r²SCAN+rVV10": {"top_eV": -0.71, "reaction_energy_eV": -3.56}, "notes_on_the_results": {"doubts": ["Its reaction energy is that of a lower form of the product, to which no way was calculated."]}}], "notes_on_the_results": {"doubts": ["The search for poses also met a reacted state (SiMe₃(NMe₂) → SiC₄H₁₂N* + CH₂* + H*) at about -3.8 eV in r²SCAN+rVV10, below the bound molecule and every product on the surface that is given. No path to it is given, so the molecule may be held more firmly than these values and rates suggest."]}}, "SiO₂": {"cell": "1.45 nm², 101 atoms before the gas, 1×1 k-points and 540 eV", "whole_molecule": {"held_by": "1 hydrogen bond between its N and the face's H", "shortest_distances_Å": {"its N to the face's H": 1.61}, "its_most_stretched_bond": "Si–N, by 3%", "bader_charge_of_the_bound_molecule_e": 0.12, "binding_energy_eV": {"r²SCAN+rVV10": -1.08, "rev-vdW-DF2": -1.06, "optB88-vdW": -1.3, "HSE06-D3(BJ)": -1.18, "ωB97M-V": -1.06, "spread": "0.24 eV (22%)"}, "vibrations": "calculated", "desorption": {"log10_prefactor_per_second_at_400_C": 18.2, "log10_rate_constant_per_second": {"r²SCAN+rVV10": [8.8, 10.9, 12.2], "rev-vdW-DF2": [9.0, 11.1, 12.4], "optB88-vdW": [6.7, 9.3, 10.9], "HSE06-D3(BJ)": [7.9, 10.2, 11.7], "ωB97M-V": [9.1, 11.1, 12.4], "spread": [2.4, 1.8, 1.5]}}}, "fastest_reaction_by_r²SCAN+rVV10_at_400_C": {"equation": "O–H* + SiMe₃(NMe₂) → O–SiMe₃* + HNMe₂", "doubts": ["Some of these results are doubtful; see the notes after them."], "sort": "exchange of its NMe₂ with the face's O–H", "lengths_at_its_top_Å": {"O–H, parting": 2.16, "H–N, forming": 1.02, "Si–O, forming": 1.93}, "barrier_eV": {"r²SCAN+rVV10": 0.45, "rev-vdW-DF2": 0.48, "optB88-vdW": 0.43, "HSE06-D3(BJ)": 0.54, "ωB97M-V": 0.38, "spread": "0.16 eV (36%)"}, "top_eV": {"r²SCAN+rVV10": -0.64, "rev-vdW-DF2": -0.59, "optB88-vdW": -0.87, "HSE06-D3(BJ)": -0.64, "ωB97M-V": -0.68, "spread": "0.28 eV (44%)"}, "reaction_energy_with_the_by_product_in_the_gas_eV": {"r²SCAN+rVV10": -0.99, "rev-vdW-DF2": -0.92, "optB88-vdW": -1.02, "HSE06-D3(BJ)": -1.01, "ωB97M-V": -1.0, "spread": "0.10 eV (10%)"}, "desorption_barrier_of_the_by_product_eV": {"r²SCAN+rVV10": 0.51, "rev-vdW-DF2": 0.47, "optB88-vdW": 0.66, "HSE06-D3(BJ)": 0.54, "ωB97M-V": 0.54, "spread": "0.19 eV (37%)"}, "vibrations": "calculated", "log10_prefactor_per_second_at_400_C": 12.1, "notes_on_the_results": {"doubts": ["An approximate top stands in for its transition state, so its rate is rough.", "Its top is a saddle that a separate search of ours found, and wasn't converged again here."]}}, "log10_rate_of_the_fastest_reaction_per_site_per_second": {"r²SCAN+rVV10": [3.3, 2.4, 1.7], "rev-vdW-DF2": [2.8, 2.0, 1.4], "optB88-vdW": [5.1, 4.1, 3.2], "HSE06-D3(BJ)": [3.3, 2.3, 1.7], "ωB97M-V": [3.7, 2.6, 2.0], "spread": [2.3, 2.1, 1.8]}}}, "inhibitor_layers": {"WC(0001)": {"form": "a layer of SiC₄H₁₂N and CH₃ from SiMe₃(NMe₂), held by Si–W and N–W bonds (SiMe₃(NMe₂) → SiC₄H₁₂N* + CH₃*)", "doubts": ["Some of these results are doubtful; see the notes after them."], "molecules_in_the_cell": 1, "molecules_per_nm2": 1.1, "height_Å": 4.3, "bonds_to_the_face_of_its_largest_fragment": {"Si–W": {"for_each_molecule": 3.0, "mean_Å": 2.68}, "N–W": {"for_each_molecule": 1.0, "mean_Å": 2.33}}, "share_of_the_face_hidden_from_above": 0.6, "widest_opening_from_above_Å": 4.0, "energy_of_adding_the_first_eV": {"r²SCAN+rVV10": -3.64, "rev-vdW-DF2": -3.17, "optB88-vdW": -2.98, "spread": "0.66 eV (18%)"}, "loss_by_heat": {"equation": "C₄H₁₂NSi* → CH₃* + C₃H₉NSi*", "doubts": ["Only the scission of one of each molecule's Si–C bonds was searched. Its other bonds may part far sooner.", "Some of these results are doubtful; see the notes after them."], "top_eV": {"r²SCAN+rVV10": 0.99, "rev-vdW-DF2": 0.87, "optB88-vdW": 0.87, "spread": "0.12 eV (12%)"}, "reaction_energy_eV": {"r²SCAN+rVV10": 0.05, "rev-vdW-DF2": -0.11, "optB88-vdW": -0.05, "spread": "0.16 eV"}, "vibrations": "calculated and estimated", "log10_rate_of_crossing_its_top_per_molecule_per_second": {"r²SCAN+rVV10": [3.6, 5.8, 7.1], "rev-vdW-DF2": [4.8, 6.7, 7.8], "optB88-vdW": [4.8, 6.6, 7.8], "spread": [1.2, 0.9, 0.7]}, "notes_on_the_results": {"doubts": ["By r²SCAN+rVV10 at 400 °C its product mostly falls back, so its rate of crossing is an upper limit on its decomposing by this path.", "In C₄H₁₂NSi* → CH₃* + C₃H₉NSi* nothing was followed to the gas. Its products lie where the path ended, which may be far above their lowest places. So the molecule may decompose nearly as fast as it crosses that top."]}}, "notes_on_the_results": {"doubts": ["By r²SCAN+rVV10's rates SiMe₃(NMe₂) → SiC₅H₁₄N* + ½ H₂ (by scission of one of its C–H bonds) is likelier than this form, but didn't hold in the layer's calculation."]}}, "SiO₂": {"form": "a layer of SiC₃H₉ from SiMe₃(NMe₂), held by Si–O bonds, in place of some of the face's H (SiMe₃(NMe₂) + H* → SiC₃H₉* + C₂H₇N)", "molecules_in_the_cell": 4, "molecules_per_nm2": 2.8, "height_Å": 3.1, "bonds_to_the_face": {"Si–O": {"for_each_molecule": 1.0, "mean_Å": 1.67}}, "share_of_the_face_hidden_from_above": 0.79, "widest_opening_from_above_Å": 3.2, "widest_opening_with_one_missing_Å": 5.1, "face's_protons_left_in_the_cell": {"O–H": 2}, "energy_of_adding_the_first_eV": {"r²SCAN+rVV10": -1.06, "rev-vdW-DF2": -0.97, "optB88-vdW": -1.11, "HSE06-D3(BJ)": -1.12, "ωB97M-V": -1.06, "spread": "0.15 eV (14%)"}, "loss_by_heat": {"equation": "C₃H₉OSi* + H* → C₃H₁₀OSi", "doubts": ["Some of these results are doubtful; see the notes after them."], "top_eV": {"r²SCAN+rVV10": 1.49, "rev-vdW-DF2": 1.39, "optB88-vdW": 1.46, "HSE06-D3(BJ)": 1.59, "ωB97M-V": 1.52, "spread": "0.20 eV (13%)"}, "reaction_energy_with_the_by_product_in_the_gas_eV": {"r²SCAN+rVV10": 2.16, "rev-vdW-DF2": 1.95, "optB88-vdW": 2.21, "HSE06-D3(BJ)": 2.31, "ωB97M-V": 2.17, "spread": "0.36 eV (17%)"}, "vibrations": "calculated and estimated", "log10_rate_per_molecule_per_second": {"r²SCAN+rVV10": [-1.4, 2.0, 4.1], "rev-vdW-DF2": [-0.4, 2.7, 4.7], "optB88-vdW": [-1.5, 2.2, 4.3], "HSE06-D3(BJ)": [-2.5, 1.3, 3.5], "ωB97M-V": [-1.7, 1.8, 3.9], "spread": [2.1, 1.4, 1.2]}, "notes_on_the_results": {"doubts": ["Its top has no imaginary vibration among the atoms that were moved, so it's very flat, or needs more of the face to move.", "A path with a saddle 0.28 eV lower was passed over, for its poorer product or its other stages.", "The step C₃H₉OSi* + H* → C₃H₁₀OSi uses up a cell's 2 remaining acidic H, so by itself it can take at most 2 of its 4 molecules, and only thins the layer.", "The layer is crowded, in that its weakest molecule gains 0.4 eV less than a lone one in r²SCAN+rVV10. Any one molecule's loss can relieve that, so a fast loss may only thin the layer."]}}, "loss_by_H₂": {"equation": "C₃H₉Si* + H₂ → C₃H₁₀Si + H*", "doubts": ["Some of these results are doubtful; see the notes after them."], "top_eV": {"r²SCAN+rVV10": 2.46, "rev-vdW-DF2": 2.38, "optB88-vdW": 2.44, "HSE06-D3(BJ)": 2.45, "ωB97M-V": 2.59, "spread": "0.21 eV (9%)"}, "reaction_energy_with_the_by_product_in_the_gas_eV": {"rev-vdW-DF2": 1.13, "optB88-vdW": 1.4, "HSE06-D3(BJ)": 1.21, "ωB97M-V": 1.29}, "vibrations": "calculated", "log10_rate_per_molecule_per_second": {"rev-vdW-DF2": [-19.4, -14.2, -10.9], "optB88-vdW": [-20.0, -14.7, -11.3], "HSE06-D3(BJ)": [-14.7, -11.3], "ωB97M-V": [-21.4, -15.8, -12.2]}, "notes_on_the_results": {"doubts": ["The layer is crowded, in that its weakest molecule gains 0.4 eV less than a lone one in r²SCAN+rVV10. Any one molecule's loss can relieve that, so a fast loss may only thin the layer."]}}}}, "precursor_on_a_full_layer": {"WC(0001)": {"note": "These take the layer as given, though r²SCAN+rVV10 doesn't show it to stay at 250 or 400 or 550 °C.", "cell": "0.88 nm², with 106 atoms in the slab and its layer, 2×2 k-points and a cutoff of 510 eV", "not_searched": ["No further reaction was searched, since in the learned potential the precursor reacts freely with the face itself."], "whole_molecule": {"held_by": "bonding of its Cl to the face's W and bonding of its Mo to the face's W", "shortest_distances_Å": {"its Cl to the face's W": 2.46}, "height_of_its_Mo_above_the_undisturbed_layer's_highest_heavy_atom_Å": -0.6, "bader_charge_of_the_bound_molecule_e": -1.73, "binding_energy_eV": {"r²SCAN+rVV10": -4.17, "rev-vdW-DF2": -3.6, "optB88-vdW": -3.58, "spread": "0.59 eV (14%)"}, "vibrations": "estimated", "desorption": {"log10_prefactor_per_second_at_400_C": 19.0, "log10_rate_constant_per_second": {"r²SCAN+rVV10": [-19.7, -11.1, -5.6], "rev-vdW-DF2": [-14.3, -6.8, -2.1], "optB88-vdW": [-14.1, -6.7, -2.0], "spread": [5.6, 4.4, 3.6]}}}, "fastest_reaction_by_r²SCAN+rVV10_at_400_C": {"equation": "MoCl₅ → MoCl₄* + Cl*, where the product has changes beyond this equation (1 more Cl parted from the Mo)", "doubts": ["Some of these results are doubtful; see the notes after them."], "sort": "scission of its Mo–Cl bond", "reaction_energy_eV": {"r²SCAN+rVV10": -4.84, "rev-vdW-DF2": -4.6, "optB88-vdW": -4.54, "spread": "0.30 eV (6%)"}, "vibrations": "from the clean face and estimated", "notes_on_the_results": {"doubts": ["No barrier was found on the path to its product, so its rate is an upper limit.", "That nothing hinders its way from the gas is the learned potential's finding alone.", "Other bonds changed too, or an inhibitor was pushed up, and the energies include that."]}}, "log10_rate_of_the_fastest_reaction_per_site_per_second": {"r²SCAN+rVV10": [4.1, 4.1, 4.0], "rev-vdW-DF2": [4.1, 4.1, 4.0], "optB88-vdW": [4.1, 4.1, 4.0], "spread": [0.0, 0.0, 0.0]}, "other_reactions": [{"equation": "MoCl₅ → its products* (Mo–Cl parted)", "doubts": ["Some of these results are doubtful; see the notes after them."], "r²SCAN+rVV10": {"reaction_energy_eV": -4.98}, "notes_on_the_results": {"doubts": ["No barrier was found.", "That nothing hinders its way from the gas is the learned potential's finding alone."]}}]}, "SiO₂": {"note": "These take the layer as given, though r²SCAN+rVV10 doesn't show it to stay at 400 or 550 °C.", "cell": "1.45 nm², with 149 atoms in the slab and its layer, 1×1 k-points and a cutoff of 540 eV", "not_searched": ["The clean face's reaction MoCl₅ → MoCl₄* + Cl* wasn't searched here."], "whole_molecule": {"held_by": "no bond or hydrogen bond, going by distances", "shortest_distances_Å": {"its Cl to an inhibitor's H": 2.87}, "height_of_its_Mo_above_the_undisturbed_layer's_highest_heavy_atom_Å": 1.3, "bader_charge_of_the_bound_molecule_e": -0.01, "binding_energy_eV": {"r²SCAN+rVV10": -0.56, "rev-vdW-DF2": -0.51, "optB88-vdW": -0.76, "HSE06-D3(BJ)": -0.73, "spread": "0.25 eV (45%)"}, "vibrations": "estimated", "desorption": {"log10_rate_constant_per_second": {"r²SCAN+rVV10": [12.5, "at once", "at once"], "rev-vdW-DF2": [13.0, "at once", "at once"], "optB88-vdW": [10.6, 12.0, 12.8], "HSE06-D3(BJ)": [10.9, 12.2, 12.9], "spread": [2.4, null, null]}}}, "fastest_reaction_by_r²SCAN+rVV10_at_400_C": {"equation": "O–[C₃H₉Si]* + MoCl₅ → O–MoCl₄* + [C₃H₉Si]Cl, where the inhibitor's group is in square brackets", "sort": "an attack across the Si–O bond that anchors the inhibitor", "lengths_at_its_top_Å": {"Si–O, parting": 2.84, "Si–Cl, forming": 3.61, "Mo–O, forming": 1.97}, "barrier_eV": {"r²SCAN+rVV10": 1.67, "rev-vdW-DF2": 1.73, "optB88-vdW": 1.61, "HSE06-D3(BJ)": 1.74, "spread": "0.13 eV (8%)"}, "top_eV": {"r²SCAN+rVV10": 1.11, "rev-vdW-DF2": 1.22, "optB88-vdW": 0.86, "HSE06-D3(BJ)": 1.01, "spread": "0.36 eV (32%)"}, "reaction_energy_with_the_by_product_in_the_gas_eV": {"r²SCAN+rVV10": 0.11, "rev-vdW-DF2": 0.23, "optB88-vdW": 0.24, "HSE06-D3(BJ)": 0.0, "spread": "0.24 eV (218%)"}, "desorption_barrier_of_the_by_product_eV": {"r²SCAN+rVV10": 0.28, "rev-vdW-DF2": 0.19, "optB88-vdW": 0.57, "HSE06-D3(BJ)": 0.31, "spread": "0.38 eV (136%)"}, "vibrations": "estimated", "log10_prefactor_per_second_at_400_C": 12.2}, "log10_rate_of_the_fastest_reaction_per_site_per_second": {"r²SCAN+rVV10": [-12.0, -9.5, -7.8], "rev-vdW-DF2": [-13.1, -10.3, -8.5], "optB88-vdW": [-9.6, -7.6, -6.3], "HSE06-D3(BJ)": [-11.1, -8.7, -7.2], "spread": [3.5, 2.7, 2.2]}, "other_reactions": [{"equation": "O–H* + MoCl₅ → O–MoCl₄* + HCl", "doubts": ["Some of these results are doubtful; see the notes after them."], "r²SCAN+rVV10": {"top_eV": 1.68, "reaction_energy_with_the_by_product_in_the_gas_eV": 0.57}, "notes_on_the_results": {"doubts": ["Its saddle wasn't followed down to the reactants and the products."]}}]}}, "precursor_on_a_layer_with_one_molecule_missing": {"WC(0001)": "The cell holds one molecule, so this is the clean surface.", "SiO₂": {"note": "These take the layer as given, though r²SCAN+rVV10 doesn't show it to stay at 400 or 550 °C.", "cell": "1.45 nm², with 137 atoms in the slab and its layer, 1×1 k-points and a cutoff of 540 eV", "not_searched": ["The clean face's reaction MoCl₅ → MoCl₄* + Cl* wasn't searched here."], "whole_molecule": {"held_by": "no bond or hydrogen bond, going by distances", "shortest_distances_Å": {"its Cl to the face's Si": 3.53}, "height_of_its_Mo_above_the_undisturbed_layer's_highest_heavy_atom_Å": 0.4, "bader_charge_of_the_bound_molecule_e": 0.0, "binding_energy_eV": {"r²SCAN+rVV10": -0.66, "rev-vdW-DF2": -0.58, "optB88-vdW": -0.86, "HSE06-D3(BJ)": -0.81, "spread": "0.28 eV (42%)"}, "vibrations": "estimated", "desorption": {"log10_prefactor_per_second_at_400_C": 16.5, "log10_rate_constant_per_second": {"r²SCAN+rVV10": [11.6, 12.7, "at once"], "rev-vdW-DF2": [12.4, "at once", "at once"], "optB88-vdW": [9.6, 11.2, 12.2], "HSE06-D3(BJ)": [10.1, 11.6, 12.5], "spread": [2.8, null, null]}}}, "fastest_reaction_by_r²SCAN+rVV10_at_400_C": {"equation": "O–H* + MoCl₅ → O–MoCl₄* + HCl", "sort": "exchange of its Cl with the face's O–H", "lengths_at_its_top_Å": {"O–H, parting": 1.31, "H–Cl, forming": 1.47, "Mo–O, forming": 1.99}, "barrier_eV": {"r²SCAN+rVV10": 0.84, "rev-vdW-DF2": 0.98, "optB88-vdW": 0.98, "HSE06-D3(BJ)": 1.0, "spread": "0.16 eV (19%)"}, "top_eV": {"r²SCAN+rVV10": 0.18, "rev-vdW-DF2": 0.41, "optB88-vdW": 0.12, "HSE06-D3(BJ)": 0.19, "spread": "0.29 eV (161%)"}, "reaction_energy_with_the_by_product_in_the_gas_eV": {"r²SCAN+rVV10": 0.12, "rev-vdW-DF2": 0.32, "optB88-vdW": 0.11, "HSE06-D3(BJ)": 0.03, "spread": "0.29 eV (242%)"}, "vibrations": "calculated and from the clean face and estimated", "log10_prefactor_per_second_at_400_C": 12.1, "notes_on_the_results": {"doubts": ["In DFT its products didn't keep the equation's bonds while they lay together on the surface, so only their energy apart is given."]}}, "log10_rate_of_the_fastest_reaction_per_site_per_second": {"r²SCAN+rVV10": [-2.1, -1.8, -1.5], "rev-vdW-DF2": [-4.3, -3.5, -3.0], "optB88-vdW": [-1.5, -1.3, -1.2], "HSE06-D3(BJ)": [-2.2, -1.9, -1.6], "spread": [2.8, 2.2, 1.8]}, "other_reactions": [{"equation": "O–[C₃H₉Si]* + MoCl₅ → O–MoCl₄* + [C₃H₉Si]Cl, where the inhibitor's group is in square brackets", "doubts": ["Some of these results are doubtful; see the notes after them."], "r²SCAN+rVV10": {"top_eV": 1.19, "reaction_energy_with_the_by_product_in_the_gas_eV": -0.05}, "notes_on_the_results": {"doubts": ["Its saddle wasn't followed down to the reactants and the products."]}}]}}, "comparison": {"about": "These are calculated steps on ideal slabs, and no forecast of whether or where a film grows, even where the methods agree. A rule that we built on such steps called 22 of 50 published cases of selective deposition rightly (44%), where always saying “no selectivity” gets 25. What follows comes from the same states as the rates above. The precursor's uptake is how often an empty site gains it for at least a second. Where the bound molecule stays that long, every collision is assumed to count, less any that a calculated saddle before that state turns back. Otherwise it's the collisions times the chance of its likeliest reaction that leaves its central atom there. It has a range where a product can fall back or carry that atom off, or where the whole molecule, if it ignored its neighbours, would fill most sites but leaves within a second, as the further step that uses that state up takes a second or no time. Where r²SCAN+rVV10 has a by-product leave within that second, its calculated exit is the further step, and gives no range. By our own criterion the inhibitor stays where a lone molecule takes the layer's form within 100 s at 100 Pa, and then can't return to the gas within a second. A form that loses an H to a metal, or an acidic one to a bare metallic nitride's N or a metal's adsorbed O (whose hop to the metal is assumed), stays instead unless it's over 0.2 eV uphill in free energy, with that H adsorbed or gone as H₂ at 0.1 Pa, and always where we lack the H's energy. The layer is then taken to be complete, unless heat removes one of its molecules, or takes one over the top of a scission on a metal (other than a β hydrogen's), within a second, which may only thin it, and the precursor then has no rate. Nor has it where a form that wouldn't last crosses such a top, or loses one of two fragments other than H, sooner than it returns to the gas. Otherwise, where no form stays the surface is taken to be clean, though a few molecules may still break there, and where only another form does, whose layer wasn't calculated, the precursor has no rate. A layer is full by our own cut-off on what a further molecule gains, and a missing molecule's site is as it was before the inhibitor came. Further bonds, cross-links and reactions of a molecule's leftover ligands are left out, and only a few sorts of loss were searched. A form that has given off a by-product is assumed not to return, though on a hydroxylated oxide it might, by taking a neighbouring OH's proton.", "the_inhibitor's_fate": {"WC(0001)": {"note": "These leave out a possible way of decomposing, which wasn't searched.", "r²SCAN+rVV10": ["thins or decomposes", "thins or decomposes", "thins or decomposes"], "rev-vdW-DF2": ["thins or decomposes", "thins or decomposes", "thins or decomposes"], "optB88-vdW": ["thins or decomposes", "thins or decomposes", "thins or decomposes"]}, "SiO₂": {"r²SCAN+rVV10": ["stays", "is thinned by heat", "is thinned by heat"], "rev-vdW-DF2": ["stays", "is thinned by heat", "is thinned by heat"], "optB88-vdW": ["stays", "is thinned by heat", "is thinned by heat"], "HSE06-D3(BJ)": ["stays", "is thinned by heat", "is thinned by heat"], "ωB97M-V": ["stays", "is thinned by heat", "is thinned by heat"]}}, "log10_of_the_precursor's_uptake_on_WC(0001)_over_that_on_SiO₂": {"without the inhibitor": {"r²SCAN+rVV10": [1.0, 1.8, 2.2], "rev-vdW-DF2": [2.0, 2.5, 2.8], "optB88-vdW": [0.0, 0.4, 1.0], "spread": [2.0, 2.1, 1.8]}}, "at_400_C": {"the inhibitor": "By r²SCAN+rVV10, on WC(0001) the inhibitor thins or decomposes, and on SiO₂ it is thinned by heat. On WC(0001) heat breaks up a molecule of the layer in very roughly 10^-6 s (C₄H₁₂NSi* → CH₃* + C₃H₉NSi*, +0.0 eV), though its fragments may rejoin. What that leaves can differ from the calculated gap. On WC(0001) the layer's form comes from a reaction in which its Si–C bond parts, but a lone molecule mostly reacts by scission of one of its C–H bonds, from which no way to that form was calculated. On SiO₂ the inhibitor's own barrier is rough, as its top is no saddle. On SiO₂ heat removes a better-held molecule of the layer in very roughly 10^-2 s (C₃H₉OSi* + H* → C₃H₁₀OSi, +2.2 eV), but that uses up the acidic H, and so only thins it. What that leaves can differ from the calculated gap.", "without the inhibitor": "By r²SCAN+rVV10, on WC(0001) the precursor binds by 6.5 eV and stays, and is assumed to be taken up at every collision, which is an upper limit, as any barrier on its way in is left out. On WC(0001) its bound state already has a bond far longer than in the gas, and so is partly reacted. On SiO₂ the precursor is taken up by reacting (O–H* + MoCl₅ → O–MoCl₄* + HCl), at about 10^2 s⁻¹. On SiO₂ that reaction may have an easier way than the one that is given, so the rate may be too low. Its calculated uptake is at least tenfold faster on WC(0001) by r²SCAN+rVV10 and rev-vdW-DF2, but within tenfold on the two by optB88-vdW. It's over 1 s⁻¹ on both by all 3 methods."}}}